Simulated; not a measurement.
{"formula": "SrC", "space_group": "C2/m", "property": "orbital make-up of the electronic states", "method": {"name": "r²SCAN+rVV10, with Löwdin's projections of the states", "program": "our DFT code", "known_error": "In our tests on 61 crystals, our DFT code and VASP agreed within 0.05 eV on a centre and 1 point on a share nine times in ten, but another choice of orbitals often changes a share by 10 to 60% of itself, and typically moves a centre by 0.1 eV, or by 0.3 for an early metal's d and 0.7 for a metal's p."}, "notes": ["Our DFT code projects the states on free atoms' orbitals, made orthogonal by Löwdin's method, and our own script averages over energy, so counts and shares are approximate.", "A shell's centre is the mean energy of the middle 80% of its filled states, over all its element's atoms, and its marks are the means around their 10% and 90% points. Its count includes its share of the bonds, so a formally empty shell has one too.", "Energies are from the Fermi level, and states are counted down to −17 eV. A shell may have gaps between its marks, so its centre is a mean and needn't be a level. Weight in a distant band can pull a mark far out, and the centre too.", "Densities of states are of both spins, and are converged to about 5%, except beside narrow peaks and in dips. Those at the Fermi level are averaged over about 0.1 eV, so beside a steep edge they take in its tail.", "The rest of the states lies in shells that aren't named, such as most elements' outer s, or in no orbital, as between the atoms. Most metals' empty p shells aren't projected on, so their neighbours' counts and shares take in part of that weight.", "The empty d shell of Sr is projected on for the shares, and not for the counts.", "The d shell of Sr is wide enough to take in part of the neighbours' states, so its weight at the Fermi level can be too high."], "structure": {"cell": {"a": 7.667, "b": 3.987, "c": 7.23, "beta": 91.24}, "sites": [["Sr", "4i", 0.1353, 0, 0.2297], ["C", "4i", 0.432, 0, 0.0493]], "relaxed_in": "r²SCAN+rVV10", "starting_structure": "a calculated one from the Alexandria database"}, "values": {"filled_shells": {"C 2p": {"electrons_per_atom": 3.4, "centre_eV": -4.6, "lower_mark_eV": -9.0, "upper_mark_eV": -2.5}}, "states_at_the_fermi_level_per_eV_per_atom": 0.54, "mean_states_per_eV_per_atom_in_ranges_from_the_fermi_level": {"−1.5 to 0 eV": 0.33, "−0.3 to 0 eV": 0.42, "0 to 0.3 eV": 0.58, "0 to 1.5 eV": 0.61}, "shares_at_the_fermi_level_percent": {"Sr 4d": 63, "C 2p": 20, "the rest": 17}, "states_at_the_fermi_level_per_eV_per_atom_of_its_element": {"Sr 4d": 0.68, "C 2p": 0.22}}, "ground_state": {"method": "r²SCAN+rVV10", "program": "our DFT code", "energy_above_hull_meV_per_atom": 71, "magnetic_order": "none"}, "notes_on_the_results": {"notes": ["Within 1.5 eV of the Fermi level the density of states, per eV and atom and averaged over about 0.1 eV, is highest (0.72) at +0.95 eV. Unaveraged, it is under 0.002, as in a gap or a very light band, from about −3.03 to −1.48 eV."]}, "run_times": {"this_property": ["Our DFT code, r²SCAN+rVV10 single point with density of states, 2 runs (4 atoms, 500 k-points, 3,249-point k-mesh for the density of states): 17 to 18 s each on 16 vCPUs (AMD EPYC).", "Of these, the runs added for the analysis of the shells (methods run: r²SCAN+rVV10) used 4.8 vCPU-minutes.", "Of these, the runs added for the analysis of the Fermi level (methods run: r²SCAN+rVV10) used 4.5 vCPU-minutes.", "A calculation may also rest on runs that weren't added for it."]}}